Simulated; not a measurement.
{"formula": "Ca2MgCrN4", "space_group": "Pmn2_1", "property": "electronic permittivity and Born charges", "method": {"name": "HSE06 perturbation theory, with the ions held, on the structure from r²SCAN", "program": "dft", "known_error": "In our tests of HSE06 on 19 crystals without moments, the electronic permittivity was typically 2% from the measured one, and at worst 35% too low."}, "notes": ["The indices and the reflectance, at normal incidence, hold well below the gap and above the vibrations, and the polarisability is by Clausius and Mossotti's relation. A single permittivity is a mean over directions, and the single index and the reflectance follow from the mean electronic permittivity. The principal indices are listed lowest first, and the birefringence is their spread.", "Tensors have x along a and y in the plane of a and b, and a Born tensor is that of the atom at its site's listed position, with a row for each direction of the field. An element's sites are numbered in the structure's order.", "The structure's stability wasn't tested in HSE06.", "The remaining notes are on the crystal's structure and ground state.", "The gap in r²SCAN is typically 20 to 30% too narrow, by our tests."], "caution": "The crystal's structure or ground state is in some doubt; see the notes after the results.", "structure": {"cell": {"a": 6.875, "b": 6.209, "c": 5.384}, "sites": [["Ca", "4b", 0.2487, 0.1888, 0], ["Mg", "2a", 0, 0.3427, 0.4864], ["Cr", "2a", 0, 0.6689, 0.9769], ["N", "2a", 0, 0.4212, 0.1163], ["N", "2a", 0, 0.6287, 0.6652], ["N", "4b", 0.2193, 0.8111, 0.0455]], "relaxed_in": "r²SCAN", "starting_structure": "a calculated one from the Alexandria database"}, "values": {"electronic_permittivity": 5.07, "refractive_index": 2.25, "principal_refractive_indices": [2.198, 2.234, 2.324], "birefringence": 0.126, "reflectance_below_the_gap": 0.148, "electronic_polarisability_Å3_per_formula_unit": 15.8, "electronic_permittivity_tensor": [[5.4, 0, 0], [0, 4.83, 0], [0, 0, 4.99]], "born_charges_e": [{"site": "Ca", "mean": 2.36, "tensor": [[2.03, 0.35, -0.04], [-0.34, 2.66, 0.13], [0.43, 0.41, 2.39]]}, {"site": "Mg", "mean": 2.24, "tensor": [[2.84, 0, 0], [0, 1.58, -0.19], [0, 0.59, 2.29]]}, {"site": "Cr", "mean": 3.25, "tensor": [[3.84, 0, 0], [0, 2.74, -0.31], [0, -0.29, 3.16]]}, {"site": "N1", "mean": -2.43, "tensor": [[-1.47, 0, 0], [0, -3.82, 0.99], [0, 1.4, -2.0]]}, {"site": "N2", "mean": -2.41, "tensor": [[-1.57, 0, 0], [0, -1.01, -0.3], [0, -0.19, -4.66]]}, {"site": "N3", "mean": -2.68, "tensor": [[-3.84, -1.65, -0.62], [-0.96, -2.41, -0.23], [-0.58, -0.36, -1.78]]}]}, "ground_state": {"method": "r²SCAN", "program": "dft", "energy_above_hull_meV_per_atom": 106, "magnetic_order": "none"}, "notes_on_the_results": {"notes": ["The remaining notes are on the crystal's structure and ground state.", "In a separate calculation of its elastic constants at 0 K, a strain lowered the structure's energy, so it came out mechanically unstable. These values are for it undistorted."]}, "run_times": {"this_property": ["HSE06 single point (16 atoms, 24 k-points): 35 s on 16 vCPUs (Intel Xeon).", "HSE06 DFPT permittivity and Born charges with their ground state (16 atoms, 24 k-points, further k-points of its own for the field's response): 38 s on 16 vCPUs (AMD EPYC).", "Together these used 19 vCPU-minutes."]}}